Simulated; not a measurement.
{"formula": "NaTlMgF6", "space_group": "P4_2nm", "property": "effective masses", "method": {"name": "r²SCAN without spin–orbit coupling or phonons, as the bare bands' conductivity masses, averaged over each edge's carriers at 300 K", "program": "The DFT code and BoltzTraP2 26.3.1", "known_error": "We have no test on bands as narrow as its holes', whose masses depend strongly on the functional, and whose real carriers often hop as small polarons, while in our tests the electrons' masses of 12 semiconductors were 8% off HSE06's."}, "notes": ["A carrier's mass is the harmonic mean over directions.", "The distance to the next band is the least at one k-point, among the states within 0.1 eV of the edge.", "Spin–orbit coupling on its heavy atoms can change the masses markedly.", "The remaining notes are on the crystal's structure and ground state.", "The gap of a halide in r²SCAN is typically 25 to 35% too narrow, by our tests."], "values": {"electron_mass_mₑ": 0.75, "electron_masses_by_direction_mₑ": {"in the ab plane": 0.76, "along c": 0.74}, "electron_density_of_states_mass_mₑ": 0.73, "effective_density_of_conduction_states_at_300_K_per_cm3": 1.6e+19, "conduction_bottom_at": "Γ", "distance_to_the_next_conduction_band_eV": 0.7, "hole_mass_mₑ": 6.8, "hole_masses_by_direction_mₑ": {"in the ab plane": 4.8, "along c": 43}, "hole_density_of_states_mass_mₑ": 19, "effective_density_of_valence_states_at_300_K_per_cm3": 2.1e+21, "valence_top_at": "R", "distance_to_the_next_valence_band_eV": 0.0}, "structure": {"cell": {"a": 4.949, "c": 9.907}, "sites": [["Na", "2a", 0, 0, 0], ["Tl", "2a", 0, 0, 0.3324], ["Mg", "2a", 0, 0, 0.6672], ["F", "4c", 0.1833, 0.1833, 0.5112], ["F", "4c", 0.1914, 0.1914, 0.8161], ["F", "4c", 0.2144, 0.2144, 0.1733]], "relaxed_in": "r²SCAN", "starting_structure": "a calculated one from the Alexandria database"}, "ground_state": {"method": "r²SCAN", "program": "dft", "energy_above_hull_meV_per_atom": 21, "magnetic_order": "none"}, "notes_on_the_results": {"notes": ["Two bands meet at the valence top, to within 5 meV."]}, "run_times": {"this_property": ["r²SCAN single point with band energies, 2 runs (18 atoms, 75 k-points): 18 s (bands at 22 k-points) and 30 s (bands at 32 k-points) on 4 vCPUs (Intel Xeon).", "r²SCAN single point with band energies, 4 runs (18 atoms, 75 k-points): from 9 s (bands at 254 k-points) to 36 s (bands at 177 k-points) on 16 vCPUs, summing to 90 s.", "BoltzTraP2, band interpolation and Boltzmann transport (18 atoms, 11 bands, 445 irreducible k-points): 14 s on 4 vCPUs (Intel Xeon).", "Together these used 28 vCPU-minutes."]}}